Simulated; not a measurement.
{"formula": "Ca8Sb5Te", "space_group": "I-4", "property": "electric field gradients and quadrupole couplings", "method": {"name": "r²SCAN+rVV10", "program": "dft", "known_error": "In our tests on 74 crystals, 83 quadrupole couplings of various elements lay typically 10% from the measured ones, and within 25% four times in five, though small ones can be far off."}, "notes": ["The gradients are for atoms at rest. Vzz is the tensor's principal value of largest size. A coupling is the size of eQVzz/h, for the isotope's tabulated quadrupole moment Q (Stone, IAEA, INDC(NDS)-0833, 2021). A site's number counts its element's sites in the structure's order.", "Spin–orbit coupling is left out, which can move the gradients at and beside Sb and Te. In our tests it moved some heavy elements' by next to nothing, and Bi's in Bi₂Se₃ by over half."], "caution": "Some of these results are doubtful; see the notes after them.", "structure": {"cell": {"a": 9.424, "c": 9.438}, "sites": [["Ca", "8g", 0.0729, 0.1736, 0.3004], ["Ca", "8g", 0.0758, 0.3226, 0.9436], ["Sb", "2a", 0, 0, 0], ["Sb", "8g", 0.1275, 0.2511, 0.622], ["Te", "2c", 0, 0.5, 0.25]], "relaxed_in": "r²SCAN+rVV10", "starting_structure": "a calculated one from the Alexandria database"}, "values": {"sites": {"Ca1": {"Vzz_1e21_V_per_m2": 1.11, "asymmetry": 0.71, "isotope": "43Ca", "quadrupole_coupling_size_MHz": 1.1, "highest_NQR_line_MHz": 0.223}, "Ca2": {"Vzz_1e21_V_per_m2": 0.94, "asymmetry": 0.57, "isotope": "43Ca", "quadrupole_coupling_size_MHz": 0.931, "highest_NQR_line_MHz": 0.193}, "Sb1": {"Vzz_1e21_V_per_m2": 2.89, "asymmetry": 0.0, "Vzz_axis": "along c", "isotope": "121Sb", "quadrupole_coupling_size_MHz": 38.0, "highest_NQR_line_MHz": 11.4}, "Sb2": {"Vzz_1e21_V_per_m2": 6.58, "asymmetry": 0.34, "Vzz_axis": "at 78° to its shortest bond (to Ca)", "isotope": "121Sb", "quadrupole_coupling_size_MHz": 86.4, "highest_NQR_line_MHz": 25.4}, "Te": {"Vzz_1e21_V_per_m2": 4.75, "asymmetry": 0.0}}}, "ground_state": {"method": "r²SCAN+rVV10", "program": "dft", "energy_above_hull_meV_per_atom": 12, "magnetic_order": "none"}, "notes_on_the_results": {"notes": ["By Löwdin's projections, Sb1's p orbital along the axis of Vzz holds 1.38 electrons, and the two across it 1.40 each on average; Sb2's p orbital along the axis of Vzz holds 1.37 electrons, and the two across it 1.42 each on average. These counts move charge from anions to cations, so they compare only between sites with like neighbours, and to about 0.03 electron. In our tests an imbalance of under 0.2 electron followed the gradient poorly.", "At Ca1, Ca2 and Te, a coarser mesh of k-points may change the gradient by up to a quarter, or by 0.04 × 10²¹ V/m² where it is small.", "The remaining notes are on the crystal's structure and ground state.", "The ground state's Fermi level lies about 0.5 eV below a gap of about 1.4 eV, with 1 hole between them for every 14 atoms."]}, "run_times": {"this_property": ["r²SCAN+rVV10 single point with electric field gradients, 2 runs (14 atoms): 21 s (6×6×6 k-mesh) and 37 s (500 k-points) on 16 vCPUs (AMD EPYC).", "r²SCAN+rVV10 single point (14 atoms, 6×6×6 k-mesh): 32 s on 16 vCPUs (AMD EPYC).", "Together these used 24 vCPU-minutes."]}}